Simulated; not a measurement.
{"formula": "Bi2Ti4O11", "space_group": "C2/c", "property": "point defect", "of": {"defect": "Ti vacancy", "site": ["Ti", "8f", 0.1464, 0.26, 0.0171]}, "method": {"name": "r²SCAN supercell at one k-point, searched from several starting structures in PBEsol, corrected for its size, and set against HSE06's band edges", "program": "VASP 6.6.1, with our DFT code for the band edges and the permittivity, and pydefect 0.10.1 for the correction"}, "notes": ["At a charge of −2 or above, the vacancy's holes can bond the anions around it in many ways. So further starting structures brought those anions together, or moved one towards the empty site. The most promising new structures, if any, were also relaxed in r²SCAN, and count where it finds them clearly lower. A still lower one isn't ruled out.", "Only the nearest neighbours are listed, so longer bonds may be left out. In such a compound of Bi and Ti, HSE06's gap may be too wide as well as too narrow, and the levels' depths err with it. The edges' error also passes into the formation energies of charged states, and of those with a shallow or localised carrier."], "structure": {"cell": {"a": 14.673, "b": 3.805, "c": 15, "beta": 93.01}, "sites": [["Bi", "8f", 0.1788, 0.1717, 0.3197], ["Ti", "8f", 0.0522, 0.2508, 0.6403], ["Ti", "8f", 0.1464, 0.26, 0.0171], ["O", "4e", 0, 0.7718, 0.25], ["O", "8f", 0.054, 0.2496, 0.9254], ["O", "8f", 0.0786, 0.2519, 0.1285], ["O", "8f", 0.1376, 0.2469, 0.5345], ["O", "8f", 0.1839, 0.259, 0.7228], ["O", "8f", 0.2308, 0.2335, 0.9171]], "relaxed_in": "r²SCAN", "starting_structure": "a measured one from the Crystallography Open Database"}, "values": {"host_band_gap_eV": 3.6, "stable_charges": [2, 1, -4], "further_charges_may_be_stable": true, "transition_levels": [{"charges": "+2/+1", "above_valence_band_eV": 0.82, "below_conduction_band_eV": 2.78}, {"charges": "+1/-4", "above_valence_band_eV": 1.18, "below_conduction_band_eV": 2.41}], "formation_energy_with_fermi_level_at_valence_band_top_eV": {"+2": 3.31, "+1": 4.13, "0": 5.37, "-1": 6.74, "-2": 7.94, "-4": 10.04}, "formation_energy_with_fermi_level_in_mid_gap_eV": 2.85, "growth_for_these_energies": {"favours_the_defect": "most", "chemical_potentials_from_elements_at_0_K_eV": {"Ti": -7.81}, "in_equilibrium_with": ["O₂ gas at 1000 K and 1 bar", "solid Bi₄Ti₃O₁₂ from the Materials Project"]}, "opposite_growth": {"chemical_potentials_from_elements_at_0_K_eV": {"Ti": -5.4}, "in_equilibrium_with": ["elemental Bi", "solid TiO₂ from the Materials Project"], "adds_to_formation_energy_eV": 2.42}, "unpaired_electrons": {"+2": 0, "+1": 1, "-4": 0}, "capture_of_a_carrier": {"charge_before": 1, "captures": "electron", "zero_phonon_line_eV": 2.35, "relaxation_energy_eV": 1.15, "mean_phonon_energy_meV": 77, "huang_rhys_factor": 14.9, "classical_barrier_to_nonradiative_capture_eV": 0.32, "emission_peak_if_radiative_eV": 1.21, "emission_width_at_300_K_eV": 0.74}}, "ground_state": {"method": "r²SCAN", "program": "our DFT code", "energy_above_hull_meV_per_atom": 0, "magnetic_order": "none"}, "notes_on_the_results": {"notes": ["Charges from +2 to −4 were calculated, in a supercell of 102 atoms whose images lie 9.3 Å apart. There, at one mean-value k-point, away from Γ, VASP relaxed 67 defect structures with PBEsol, and then, with r²SCAN, the best at each charge that the defect held. A relaxation stops, often at its first step in the second functional, once it is predicted to gain under 4 meV more in the first or 8 meV in the second, and that gain is counted. One that runs out of steps may have up to 50 meV left. The size correction (after Kumagai and Oba) uses a static permittivity of 28 to 72 by axis. Of two sites it is on the one that is lowest at a charge of −4, by 0.63 eV in PBEsol. Its other charges were started only there, and on another site its levels may differ.", "Aligned by the mean electrostatic potential, HSE06's valence-band top lies 0.57 eV below r²SCAN's, and its conduction-band bottom 0.48 eV above r²SCAN's, whose gap is 2.54 eV with the supercell's settings. These values leave out spin–orbit coupling, which hardly changes the ground state's gap. Unless it is said below, a deep level stays put while those edges move, so its depth changes by that edge's shift.", "The level (+1/−4) takes more than one electron at once (negative U), and there the charge 0 lies 0.06 eV higher, −1 lies 0.25 eV higher, −2 lies 0.26 eV higher and −3 lies 0.49 eV higher with its hole self-trapped (and its self-interaction taken out).", "At a charge of −4, its 6 nearest O (at first 1.88 to 2.01 Å away) move by up to 0.5 Å outwards. At a charge of +1, with one unpaired electron and 88% of the atoms' spin on three O, one O atom nearby moves 1.5 Å towards the site, and then has 2 O at 1.36 Å. At a charge of +2, one O atom nearby moves 1.6 Å towards the site, and then has 2 O at 1.42 to 1.45 Å, while one other O atom moves 1.0 Å, and 4 atoms have between them formed 3 O–O bonds of 1.42 to 1.45 Å.", "At a charge of −2 it or the atoms near it can rearrange, but the best such structure that was found misses being stable by 0.26 eV where it comes nearest: one O atom nearby moves 1.1 Å, and then has 1 O at 1.48 Å, while 3 other O atoms move 0.6 Å.", "At a charge of +1 the defect can capture an electron from the conduction-band bottom, which frees 2.35 eV. The atoms then move, by 3.8 amu^½ Å in mass-weighted distance, and give 1.15 eV to phonons, so the emission peaks at 1.21 eV. Of that relaxation, 0.23 eV is the correction for the cell's size, mostly for the ions' polarisation beyond it. The motion and its forces are only those within the cell. By the forces that set off that motion, the phonons' mean energy is 77 meV, and so the Huang–Rhys factor is 15. That makes the band 0.70 eV wide at half its height in the cold, and 0.74 eV at 300 K. The two states' parabolas cross 0.32 eV up, which is the classical barrier to capture without light. Any error in HSE06's gap passes into these energies. This capture is at the level (+1/0), 1.24 eV above the valence-band top and 2.35 eV below the conduction-band bottom. That isn't among the levels above, since the state at a charge of 0 misses being stable by 0.06 eV where it comes nearest. In that state, one O atom nearby moves 1.5 Å, and then has 2 O at 1.46 Å. Stiff modes rule the phonons' mean energy, so the Huang–Rhys factor is a lower bound. In our tests in GaN, this method's emission peaks were 0.15 to 0.9 eV too low.", "With the Fermi level at the valence-band top, Bi on Ti's site and a distant vacancy of Bi together cost 0.8 eV less, so there this vacancy may turn into such a pair. A separate search, for the crystal's neutral vacancies, which our DFT code relaxed from a learned potential's guesses, found this defect lower, with a formation energy at the valence-band top of 4.65 eV at a charge of 0, though perhaps on another site. So a stable charge or a level may be missing or wrong here.", "With the Fermi level at the valence-band top, the formation energy is 9.35 eV at a charge of −3. By these runs that charge is never stable.", "O₂ is taken as no richer than at 1000 K and 1 bar, and all else is at 0 K. With the Fermi level less than 1.09 eV below the conduction-band bottom its energy is below zero, so it would form until it had pushed the Fermi level back.", "The remaining notes are on the crystal's structure and ground state.", "Without spin–orbit coupling, a wide gap in r²SCAN of an oxide of Bi is typically within about 10% of the measured edge of absorption."], "on_the_method": {"known_error": "This sort of defect wasn't checked systematically, but donors' levels deeper than 0.1 eV were 0.4 eV from measured ones on average, and anion vacancies' 0.6 eV; formation energies were 0.5 eV off for Schottky and Frenkel pairs, nearly all in halides, and a like calculation of neutral oxygen vacancies was 0.8 eV off."}}, "run_times": {"this_property": ["Our DFT code, r²SCAN single point (34 atoms, 24 k-points): 19 s on 4 vCPUs (AMD EPYC).", "Our DFT code, HSE06 single point with band energies (34 atoms, 24 k-points, bands at 3 k-points): 5.1 min on 16 vCPUs (AMD EPYC).", "Our DFT code, r²SCAN single point with band energies (34 atoms, 54 k-points, bands at 4 k-points): 12 s on 16 vCPUs (AMD EPYC).", "Our DFT code, r²SCAN DFPT Γ-point phonons, permittivity and Born charges with their ground state (34 atoms, 48 k-points, further k-points of its own for the field's response): 2.9 min on 16 vCPUs (AMD EPYC).", "Our DFT code, r²SCAN DFPT Γ-point phonons with their ground state (34 atoms, 150 k-points): 6.1 min on 16 vCPUs (AMD EPYC).", "pydefect, finite-size charge corrections, 66 runs: 2 to 13 s each on 4 vCPUs, summing to 3.2 min.", "Its runs, timed or not, include those on the perfect crystal, and any on an element, but not those behind its hull of competing phases."]}}